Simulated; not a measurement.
{"material": "amorphous C₃₉Si₃₁N₃₀ at 3.157 g/cm³", "nominal_atomic_percent": {"C": 39.0, "N": 30.0, "Si": 31.0}, "how_its_cells_were_made": "Learned potentials (NEPs) cooled 6 melts of about 100 atoms (starting temperature 4200 to 5100 K) at 9.2 to 11 K/ps, at the stated density. Of several coolings of each, the amorphous one of lowest energy was annealed by the learned potential PET-MAD. The amorphous ones were 6 from NEP89. VASP, in r²SCAN+rVV10 without spin, then relaxed each glass's atoms at 0 K. Springs hindered gas molecules from forming while it was hot. The density is an input. So fast a quench leaves far more dangling bonds than a real film has, and the composition may really crystallise or unmix.", "cell": "Number 1 of 6. One cell's values scatter about the glass's.", "atoms_in_the_cell": {"C": 39, "N": 30, "Si": 31}, "structure": {"method": "A learned potential's quench, last relaxed in r²SCAN+rVV10 by our DFT code.", "cubic_cell_side_angstrom": 9.745, "positions_angstrom": {"C": [[4.75, 3.03, 2.36], [3.63, 6.7, 6.21], [4.3, 3.46, 3.83], [4.55, 4.86, 3.81], [5.54, 8.2, 6.8], [6.13, 8.94, 9.24], [0.02, 3.08, 3.78], [0.01, 4.14, 4.8], [1.37, 1.9, 5.82], [5.02, 6.78, 9.52], [1.27, 6.26, 2.79], [3.39, 6.9, 4.81], [4.86, 4.9, 7.82], [3.45, 5.77, 3.96], [1.75, 2.75, 2.11], [2.63, 2.75, 5.71], [5.82, 6.35, 2.09], [2.14, 2.33, 3.51], [4.69, 6.34, 8.29], [3.11, 3.21, 6.89], [2.55, 5.67, 2.89], [5.76, 5.12, 2.99], [0.94, 1.88, 4.25], [1.91, 5.64, 0.69], [2.88, 5.23, 1.59], [0.1, 3.94, 6.24], [5.48, 5.83, 0.75], [5.99, 3.91, 1.99], [1.59, 5.13, 9.19], [5.03, 8.23, 0.22], [5.75, 4.5, 0.65], [0.57, 2.73, 6.86], [0.79, 6.07, 8.35], [3.03, 2.94, 4.34], [6.39, 8.73, 7.91], [2.91, 5.48, 6.52], [4.5, 7.19, 7.12], [0.41, 3.43, 2.29], [3.74, 4.5, 6.95]], "N": [[7.43, 3.33, 1.96], [6.96, 3.17, 4.47], [6.04, 2.03, 8.86], [8.92, 3.5, 9.13], [3.51, 3.15, 9.5], [8.48, 0.98, 0.27], [9.11, 8.26, 8.93], [0.37, 6.58, 5.55], [6.56, 5.98, 5.51], [1.28, 1.71, 9.16], [3.53, 0.3, 7.76], [5.69, 1.35, 6.1], [2.22, 8.46, 9.53], [3.28, 8.38, 2.59], [3.47, 0.76, 1.0], [8.23, 6.02, 3.48], [8.46, 5.75, 0.78], [0.82, 9.65, 1.68], [0.94, 8.79, 4.23], [1.12, 6.71, 1.43], [8.32, 0.76, 3.44], [1.04, 8.84, 6.96], [8.09, 8.35, 1.83], [7.14, 3.59, 6.96], [3.32, 9.63, 5.32], [6.15, 0.6, 1.78], [6.11, 8.46, 3.78], [7.83, 5.81, 7.84], [8.2, 8.47, 5.87], [8.3, 1.11, 7.45]], "Si": [[8.05, 2.5, 3.37], [8.07, 9.17, 7.45], [4.97, 7.96, 2.29], [4.65, 1.21, 2.35], [7.06, 4.96, 4.23], [3.65, 9.43, 9.37], [6.64, 7.72, 5.32], [8.82, 6.44, 9.02], [0.14, 8.2, 5.62], [9.39, 1.91, 8.63], [6.47, 5.17, 7.0], [2.11, 3.2, 8.49], [2.72, 8.46, 4.24], [1.11, 5.51, 6.61], [6.79, 1.98, 7.28], [9.04, 9.22, 0.72], [1.97, 8.24, 1.46], [8.77, 4.01, 1.05], [6.74, 0.86, 0.17], [7.15, 9.44, 2.83], [0.06, 5.79, 4.07], [4.63, 0.04, 6.44], [5.11, 3.5, 9.07], [1.84, 1.31, 0.97], [3.34, 3.57, 1.37], [2.19, 0.34, 6.58], [7.71, 6.68, 2.0], [0.26, 0.37, 3.43], [8.57, 4.23, 7.62], [5.54, 2.16, 4.57], [1.1, 7.91, 8.4]]}}, "density": {"method": "It's an input.", "g_per_cm3": 3.16}, "pressure": {"method": "The static pressure at that density, in r²SCAN+rVV10 by our DFT code.", "known_error": "It was within 1.5 GPa of VASP's in 19 films. It depends on the quench, and isn't a prediction of a deposited film's stress.", "gpa": 7.1}, "thermal_conductivity": {"method": "Calculated by the harmonic theory of Allen and Feldman, in r²SCAN+rVV10 without spin, by our plane-wave PAW DFT code. That relaxed the cell's atoms again at its volume, to 0.003 eV/Å, and found its force constants by perturbation theory, at 500 eV and the k-point (¼, ¼, ¼). They were interpolated to 4×4×4 wavevectors. The long-ranged forces of the Born charges are left out in this cell, where the filled and empty levels at that k-point, which may be a defect's, lie within 0.5 eV, and the levels there are smeared by 0.05 eV. A mode's diffusivity sums its couplings to the others by the heat flux, and we gave that sum's delta function a Gaussian's standard deviation of 2.1 meV, which is four spacings of the lower half of the modes. The modes have Bose–Einstein statistics, and the structure is frozen at every temperature. Anharmonicity, the long free paths of sound waves, any electrons' heat and a film's interfaces are left out.", "known_error": "It failed its check, and can read far too low. For 17 films of silicon nitride, silicon and carbon at room temperature, it gave a median 0.7 of the measured value, and 0.4 to 1.0 for eight in ten. It told them apart no better than one constant does. Hydrogenated silicon came out at a third of the measured value, and a bulk diamond-like carbon at under a tenth. Three carbon films read 0.8 to 1.5 at room temperature, and 0.4 to 0.9 at 100 K.", "cautions": ["Some of these results are doubtful; see the notes after them."], "at_300_k_w_per_m_k": 1.48, "along_x_y_and_z_at_300_k_w_per_m_k": [1.35, 1.45, 1.63], "by_temperature_w_per_m_k": {"100 K": 0.519, "150 K": 0.865, "200 K": 1.13, "250 K": 1.33, "300 K": 1.48, "400 K": 1.67, "500 K": 1.78, "600 K": 1.85}, "notes_on_the_results": {"cautions": ["In this cell, halving or doubling the Gaussian changes the value at 300 K by 11%.", "In this cell, halving or doubling the Gaussian changes the value at 100 K by 26%."]}}, "run_times": ["r²SCAN+rVV10 relaxation, perturbation theory and Allen–Feldman sums in our DFT code (100 atoms): 375 s on 16 vCPUs (AMD EPYC)."]}